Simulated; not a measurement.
{"fragment": "Al(iPr-amd)", "formula": "AlC8H17N2", "abbreviations": {"iPr-amd": "N,N'-diisopropylacetamidinate, C8H17N2"}, "face": "CoAl(110)", "about": "Part of a network of reactions for the thermal atomic layer deposition of CoAl on itself. The slab was cut from the crystal at rev-vdW-DF2's lattice (a = 2.839 Å), and is 6.2 Å thick, with its lowest 50% of atoms held and Al and Co outermost. It's the face that NiAl and RhAl have lowest in rev-vdW-DF2, and its surface energy is 5% above that of CoAl's own lowest, (210), at the middle of the film's range of chemical potentials. In rev-vdW-DF2's tests of this slab with Cl, CO and an adatom, a finer k-mesh than the energies' moved an energy of adsorption by up to 0.02 eV (0.8%), a wider cell (where the site was the same) by 0.006 eV (0.3%), and more held layers by 0.04 eV (1.9%), where the percentages are of those energies' mean size. The clean slab has no moment in rev-vdW-DF2, but r²SCAN+rVV10 has a magnetic state that is 41 meV an atom lower, which isn't used.", "method": "Plane-wave PAW DFT. rev-vdW-DF2 made the structures and vibrations, from starts that learned potentials proposed, and r²SCAN+rVV10, optB88-vdW and RPBE are single points on those structures. optB88-vdW is close kin to rev-vdW-DF2, so their agreement shows little, and RPBE has no dispersion, so it binds large fragments too weakly. A star marks what is adsorbed. Each fragment is alone in its cell on a clean face, where a film that grows is crowded and rough. Energies are electronic, with no zero-point energy unless they say so. The slab is Al56Co56, with its lowest 56 atoms held, in a cell of 1.60 nm² by 25 Å, with a dipole correction. Its k-mesh is 2×2 shifted for structures and 2×2 shifted for energies, which are extrapolated from a Gaussian smearing of 0.2 eV. Each energy had a search for lower electronic states. rev-vdW-DF2's also tested for a magnet, and the other methods have spin only where it found one. Free molecules and solids were relaxed in rev-vdW-DF2 too, in cells and meshes of their own, and each method has one cutoff for them and the slab. Atoms count as bonded within 1.22 times the sum of their covalent radii plus 0.1 Å, and hollows of different stacking aren't told apart. Wavenumbers are with the slab held still, so by the reduced mass the stretch of a bond to one of its atoms is too low, by up to about half where that atom is much the lighter.", "search": "The learned potential PET-MAD relaxed 112 starts, which were made by docking it at random sites. It then tried 96 changes to the lowest. Another learned potential relaxed 144 more starts. DFT relaxed 4 of the proposed structures.", "known_errors": ["Against 9 binding energies of H, O and small molecules on Ru, Rh and Ir, derived from measurements, the mean absolute error was 0.33 eV (29% of the mean size) in rev-vdW-DF2, 0.49 (43%) in r²SCAN+rVV10, 0.33 (29%) in optB88-vdW and 0.29 (25%) in RPBE. In rev-vdW-DF2, all of them were too strong. RPBE's error is mostly that of NH₃ and two alkanes, which it binds too weakly or not at all. In rev-vdW-DF2, 7 differences between them of over 0.2 eV (0.61 on average) were 25% off, and 100% had the right sign. So rev-vdW-DF2 missed our pass mark (0.2 eV and 25%, with differences under 50% off and 85% right in sign). Trends between faces are barely tested. No measured case had a halogen, a precursor or a large ligand, or was on Mo or a compound.", "In all 26 whole reactions that were checked against tabulated enthalpies (of metal halides, carbonyls and RuO₄), all four methods put the way from the gaseous precursor to the film too far uphill, by a mean 1.6 to 1.9 eV a molecule (47% to 57% of the mean size). Their spread doesn't show this error, and how it's shared among the steps is unknown.", "A random 75 early fragments were searched again, about three times as hard and from another seed. In rev-vdW-DF2 that found a state over 0.1 eV lower (3% of a mean formation energy) in 6 of them, by at most 0.8 eV. The larger ones among them had had about 50 to 65 starts on PET-MAD, where later ones have 112."], "formation_energy_eV": {"reaction": "Al(solid) + 8 CH4(g) + 2 NH3(g) → Al(iPr-amd)* + 10.5 H2(g)", "rev-vdW-DF2": 3.66, "r²SCAN+rVV10": 4.37, "optB88-vdW": 3.38, "RPBE": 6.5, "range": "3.12 eV, 70% of their mean size (0.99 eV without RPBE)", "signs": "agree"}, "in_rev-vdW-DF2": {"bonded": "Al to 2 Al and 2 Co", "bonds_to_the_slab_Å": {"Al1–Co(s)": [2.43, 2.43], "Al1–Al(s)": [2.83, 2.83]}, "own_bonds_Å": {"Al1–C6": 2.37, "C2–C6": 1.5, "Al1–N7": 1.95, "C6–N7": 1.34, "N7–C8": 1.46, "C8–C10": 1.53, "C8–C14": 1.53, "Al1–N18": 1.96, "C6–N18": 1.34, "N18–C19": 1.46, "C19–C21": 1.53, "C19–C25": 1.53}, "bader_charge_e": 0.9, "bader_charges_e": {"Al1": 1.82, "C2": 0.02, "C6": 0.98, "N7": -1.36, "C8": 0.39, "C10": 0.01, "C14": 0.01, "N18": -1.36, "C19": 0.39, "C21": 0.01, "C25": 0.01}, "work_function_eV": {"clean": 5.01, "with_it": 3.88}, "d_band_centre_of_the_bonded_atoms_when_clean_eV": -0.72, "largest_move_of_a_slab_atom_Å": 0.1, "wavenumbers_cm-1": "25 41 43 52 54 62 85 94 101 114 130 173 186 233 237 238 260 266 271 297 386 418 429 432 439 495 546 559 603 803 818 872 892 894 907 918 918 1006 1008 1059 1104 1111 1126 1151 1160 1227 1285 1294 1326 1342 1342 1342 1353 1361 1362 1411 1418 1418 1423 1423 1430 1433 1434 1440 1441 1457 1486 2894 2896 2897 2898 2927 2929 2964 2973 2974 2980 2981 3005 3006 3008 3009 3014 3066", "structure_Å": "Al1 0.00 0.00 1.86; C2 -0.04 0.05 5.74; H3 0.51 -0.78 6.18; H4 -1.08 0.00 6.09; H5 0.38 0.99 6.10; C6 -0.01 0.01 4.24; N7 -0.64 0.91 3.46; C8 -1.43 2.02 3.99; H9 -1.40 1.98 5.09; C10 -2.90 1.89 3.56; H11 -3.00 1.98 2.46; H12 -3.32 0.92 3.86; H13 -3.50 2.70 4.01; C14 -0.84 3.36 3.55; H15 -1.41 4.19 4.00; H16 -0.90 3.48 2.46; H17 0.21 3.45 3.85; N18 0.63 -0.90 3.49; C19 1.43 -2.01 3.99; H20 1.42 -1.98 5.10; C21 2.89 -1.88 3.55; H22 2.97 -1.97 2.45; H23 3.32 -0.91 3.85; H24 3.50 -2.69 3.98; C25 0.83 -3.35 3.56; H26 0.87 -3.46 2.47; H27 -0.22 -3.44 3.88; H28 1.40 -4.19 4.00; Al(s) -1.19 1.66 -0.10; Al(s) 1.18 -1.68 -0.10; Co(s) 1.13 0.80 -0.13; Co(s) -1.14 -0.81 -0.13"}, "run_times": ["a search for a fragment's poses with the learned potential PET-MAD (140 atoms): 1,268 s on 16 vCPUs (AMD EPYC).", "relaxations with a learned potential, and not DFT (140 atoms): 43 s on one shared H100.", "rev-vdW-DF2 relaxation of a slab, 5 runs (112 to 140 atoms): 90 to 1,275 s each on 16 vCPUs (AMD EPYC, Intel Xeon).", "rev-vdW-DF2 single point on a slab, with a search for lower electronic states, 3 runs (112 to 140 atoms): 39 to 1,268 s each on 16 vCPUs (AMD EPYC, Intel Xeon).", "r²SCAN+rVV10 single point on a slab, with a search for lower electronic states, 2 runs (112 to 140 atoms): 229 to 692 s each on 16 vCPUs (AMD EPYC, Intel Xeon).", "optB88-vdW single point on a slab, with a search for lower electronic states, 2 runs (112 to 140 atoms): 44 to 59 s each on 16 vCPUs (AMD EPYC).", "RPBE single point on a slab, with a search for lower electronic states, 2 runs (112 to 140 atoms): 35 to 37 s each on 16 vCPUs (AMD EPYC).", "rev-vdW-DF2 force constants of an adsorbate by finite differences in the DFT code, 5 runs (140 atoms): 826 to 1,798 s each on 16 vCPUs (AMD EPYC, Intel Xeon)."]}